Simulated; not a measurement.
{"formula": "LaCF", "space_group": "C2/m", "property": "optical response and colour of a metal", "method": {"name": "r²SCAN", "program": "dft", "known_error": "In our tests on 21 metals, its reflectance near 633 nm missed the measured one by 4 percentage points in the median, but by 19 to 28 in copper, TiN and AuAl₂, and in an earlier test by 38 in VN."}, "notes": ["The spectrum is that of independent particles, without local fields or spin–orbit coupling. The free electrons' damping isn't calculated, but taken as 0.1 eV. The transitions between bands are smeared by 0.1 eV, and their lifetimes, which would smooth peaks and dips, are left out.", "A reflectance is a flat surface's at normal incidence, and the colour is that of its mirror reflection in daylight. They and ε are means over polarisations. The film is free-standing and has that mean ε, and the sunlight is AM1.5G. The sphere is far smaller than the wavelength, and a value for a range is a mean over photon energy.", "r²SCAN misplaces the f levels of La, so the transitions from or to them are unreliable.", "The lowest plasmon is taken as the first energy at which ε₁ rises through zero with an ε₂ under 2, or under 5 if that zero is sharp. The strongest peak of energy loss can lie far higher."], "structure": {"cell": {"a": 7.171, "b": 4.001, "c": 6.983, "beta": 96.69}, "sites": [["La", "4i", 0.1508, 0, 0.2327], ["C", "4i", 0.4299, 0, 0.0545], ["F", "4i", 0.1823, 0, 0.6037]], "relaxed_in": "r²SCAN", "starting_structure": "a calculated one from the Open Quantum Materials Database"}, "values": {"unscreened_plasma_energy_of_free_electrons_eV": 3.79, "least_unscreened_plasma_energy_over_polarisations_eV": 0.79, "polarisation_of_plasmon_and_onset": "in the direction in which the crystal conducts best", "lowest_plasmon_eV": 2.54, "interband_onset_eV": null, "width_of_clear_window_above_plasmon_eV": 0.0, "reflectance_percent": {"450 nm": 19, "550 nm": 32, "633 nm": 36, "650 nm": 37}, "permittivity_at_633_nm": {"ε1": 1.8, "ε2": 2.5}, "interband_ε2": {"0.5 eV": 7.1, "0.75 eV": 3.1, "1 eV": 1.6, "1.25 eV": 1.1, "1.5 eV": 1.2, "2 eV": 2.3, "3 eV": 3.1, "5 eV": 2.5}, "colour_CIELAB": {"L*": 63, "a*": 2, "b*": 19, "C*": 20}, "sunlight_absorbed_by_an_opaque_piece_percent": 57, "daylight_through_a_10_nm_film_percent": 77, "width_of_hyperbolic_range_eV": 2.03, "absorption_of_a_small_sphere_in_water_um2_per_um3": {"400 to 700 nm": 28, "700 to 1350 nm": 12}, "mean_interband_ε2_from_800_to_2500_nm": 2.3}, "ground_state": {"method": "r²SCAN", "program": "dft", "energy_above_hull_meV_per_atom": 0, "magnetic_order": "none"}, "notes_on_the_results": {"notes": ["The free electrons' plasma energy is 3.79 eV (5.6 along a, 3.3 along b and 0.8 perpendicular to the ab plane). The plasmon is given for light polarised in the direction in which the crystal conducts best. With the transitions between bands, the lowest plasmon lies at 2.54 eV, where that polarisation's ε₁ rises through zero and ε₂, with the free electrons' part, is 1.7.", "Up to 8 eV, the mean ε₂ of the transitions between bands has local peaks of 3.5 at 2.8 eV, 4.6 at 3.6 eV and 2.0 at 6.8 eV. For light polarised in the direction in which the crystal conducts best, the ε₂ of the transitions between bands is already over 1 at 0.3 eV, the lowest energy that is looked at, so no onset is given. But it falls under 1 higher up. Counting only energies below 5 eV, it stays there longest from 1.31 eV, and that stretch ends at 1.82 eV. It is over 1 at the plasmon, so no clear window, in which it would stay under 1, opens there.", "At 633 nm, by axis, ε is −4.3 + 1.7i nearly perpendicular to the bc plane, 2.4 + 2.0i along b and 7.1 + 3.8i at 3° from c. Depending on the polarisation, the reflectance runs from 11 to 74%, a contrast of 63 points.", "Between 0.5 and 5 eV, a small sphere of it in water absorbs with its most prominent peak at 2.10 eV, where its cross-section for each volume is 55 μm² per μm³ and ε is −3.2 + 1.5i for the polarisation that absorbs most. The sphere's plasmon needs ε₁ near −3.5 and a small ε₂.", "From 0.33 eV to 2.36 eV the crystal is hyperbolic: ε₁ is negative for one polarisation and positive for another, and in both larger in size than ε₂. The loss matters least at 1.32 eV, where ε is −16 + 2.3i along a and 7.8 + 1.0i perpendicular to the ab plane. Its lower end is set by the positive ε₁, and just beyond it ε is 1.7 + 2.1i perpendicular to the ab plane. Its upper end is set by the negative ε₁, and just beyond it ε is −1.2 + 1.3i perpendicular to the bc plane."]}, "run_times": {"this_property": ["r²SCAN single point with independent-particle optics (6 atoms, 576 k-points, 55 empty bands, k·p interpolation between the k-points): 28 min on 4 vCPUs (AMD EPYC)."]}}